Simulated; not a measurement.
{"formula": "V6O11", "space_group": "Cmcm", "property": "Bader charges", "method": {"name": "r²SCAN+U (U = 1 eV on V), with Bader's analysis of the density", "program": "our DFT code", "known_error": "In our tests on over 100 crystals, our DFT code's and VASP's mean charges of an element differed by 0.01 e in the median, and by about 0.3 e at most, in perchlorates, where our DFT code's match a calculation with all the electrons."}, "notes": ["Sites are numbered by element in the order of the structure's list, and are given only where an element's atoms differ by 0.05 e or more.", "A Bader charge is not an oxidation state: in a salt it's usually smaller, and in an alloy it also counts how the atoms share the space.", "Our own script averages the atoms' charges, and gives any maximum of the density on a bond between two like atoms of a non-metal or metalloid to those atoms.", "Electrons between the atoms, as in an electride, count as an atom's unless the density has a maximum there.", "The remaining notes are on the crystal's structure and ground state.", "r²SCAN+U can choose the wrong magnetic order, or give one to a crystal that really has none."], "caution": "The crystal's structure or ground state is in some doubt; see the notes after the results.", "values": {"mean_charges_e": {"V": 2.13, "O": -1.16}, "charges_of_unlike_sites_e": {"V1": 2.18, "V2": 2.19, "V3": 2.14, "V4": 2.07, "O1": -1.09, "O2": -1.22, "O3": -1.14, "O4": -1.17, "O5": -1.15}, "mean_basin_volumes_Å3": {"V": 7.3, "O": 12.6}}, "structure": {"cell": {"a": 5.66, "b": 10.011, "c": 13.162}, "sites": [["V", "4a", 0, 0, 0], ["V", "4c", 0, 0.1694, 0.25], ["V", "8d", 0.25, 0.25, 0], ["V", "8f", 0, 0.5009, 0.1488], ["O", "4c", 0, 0.3396, 0.25], ["O", "8f", 0, 0.1647, 0.0867], ["O", "8f", 0, 0.3264, 0.5762], ["O", "8g", 0.2278, 0.5712, 0.25], ["O", "16h", 0.246, 0.0847, 0.5748]], "relaxed_in": "r²SCAN+U (U = 1 eV on V)", "starting_structure": "a calculated one from the Alexandria database"}, "ground_state": {"method": "r²SCAN+U", "program": "our DFT code", "energy_above_hull_meV_per_atom": 54, "magnetic_order": "ferromagnetic"}, "notes_on_the_results": {"notes": ["The basins leave out 2% of the cell, where the density is under 0.001 electrons per bohr³.", "The remaining notes are on the crystal's structure and ground state.", "Another structure of this formula, one from the Materials Project in space group P-1, lies 52 meV per atom below the crystal.", "The crystal comes out as a metal with its U, which suits insulators: a U favours moments, and an order of charges or orbitals that would open a gap can be missed."]}, "run_times": {"this_property": ["Our DFT code, r²SCAN+U single point with Bader charges (34 atoms, 240 k-points, spin-polarised): 2.2 min on 16 vCPUs (AMD EPYC)."]}}